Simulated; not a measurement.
{"formula": "Fe8Ga", "space_group": "I4/mmm", "property": "magnetic ground state among collinear orders", "method": {"name": "r²SCAN", "program": "dft", "known_error": "On metals of V to Ni other than oxides and halides in our tests, it told rightly whether a magnet has a net moment or is an antiferromagnet in 82 of 96, made strong magnets' net moments 14% too large on average, and gave moments to 13 of 22 that have no magnetic order. Its competing phases and elements may have used one too. Put on one zero, their energies agreed within 0.13 meV per atom in nine of ten, but about one magnetic run in fifty ended in another state."}, "notes": ["The moments are spins alone, and a site's is that within a sphere whose radius is about 0.4 of its atom's shortest bond.", "A label such as Fe1 counts that element's sites, in the structure's order.", "Moments that are too large can reverse the polarisation's sign, as they do in iron.", "r²SCAN puts the magnetic metals Cr, Fe and Co too low in energy beside many of their compounds, so one that has been made can seem unstable, most of all where that element is among its competing phases.", "In our tests r²SCAN made most magnetic metals' net moments too large, a few by over half. A weak moment can be several times too large, and even a large one may not be real."], "caution": "Some of these results are doubtful; see the notes after them.", "structure": {"cell": {"a": 8.518, "c": 2.968}, "sites": [["Fe", "8h", 0.3305, 0.3305, 0], ["Fe", "8i", 0.3337, 0, 0], ["Ga", "2a", 0, 0, 0]], "relaxed_in": "r²SCAN", "starting_structure": "a calculated one from the Alexandria database"}, "values": {"magnetic_order": "ferromagnetic", "kind_of_order_is_decided_in_this_method": true, "net_moment_μB_per_formula_unit": 20.89, "magnetisation_T": 2.26, "site_moments_μB": {"Fe1": 2.73, "Fe2": 2.78, "Ga": -0.13}, "spin_polarisation_at_fermi_level_percent": -41, "list_of_orders": [{"order": "parallel spins", "energy_meV_per_magnetic_atom": 0}, {"order": "spins opposed in 1/4 of the Fe1–Fe1 pairs at 2.44 Å, 1/4 of the Fe2–Fe2 pairs at 2.49 Å and 1/4 of the Fe1–Fe2 pairs at 2.50 Å", "energy_meV_per_magnetic_atom": 151}, {"order": "spins opposed in all of the Fe1–Fe1 pairs at 2.44 Å, none of the Fe2–Fe2 pairs at 2.49 Å and half of the Fe1–Fe2 pairs at 2.50 Å", "energy_meV_per_magnetic_atom": 229}]}, "ground_state": {"method": "r²SCAN", "program": "dft", "energy_above_hull_meV_per_atom": 18}, "notes_on_the_results": {"notes": ["By their coarse meshes of k-points, the list's energies can be several meV off.", "The polarisation is averaged over about 0.1 eV, and is negative since it favours the minority spin.", "This is the lowest state found from 11 collinear starts. The list's distances and energies, per Fe, are from rougher runs with fewer k-points, on the structure relaxed from parallel spins. With the two compared states relaxed and with the full k-points, the best other state of short period lies 219 meV per Fe higher. An order that turns over less often, as with two layers up and two down, lies closer to parallel spins, at +136 meV per Fe with the full k-points, but isn't counted as the best other state. The list leaves out further states, from +246 up."]}}